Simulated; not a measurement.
{"formula": "La2MgTiO6", "space_group": "P2_1/c", "property": "phonon spectrum", "method": {"name": "harmonic phonons by finite displacements in r²SCAN", "program": "The DFT code for the forces and phonopy 4.13 for the interpolation, with our own scripts for the force constants and sums", "known_error": "In our tests of r²SCAN on insulators without moments, the highest optical frequency at Γ, without any longitudinal shift, was typically 1.3% from the measured one (91 crystals) and the entropy at 298 K 1.2% (62), with nine in ten within about 6 and 4%, but one soft polar mode was 30% too low."}, "notes": ["The force constants are from frozen waves at 8 distinct wavevectors, on a superlattice that is at least 11 Å across.", "The LO–TO splitting is from Born charges and ε∞ found by perturbation theory with r²SCAN.", "The sums over the modes are given whether or not the crystal survives to each temperature, and leave out anharmonicity and thermal expansion.", "An instability between the calculated wavevectors could be missed, as could a weak one to a uniform strain.", "The Debye temperature is that of a Debye spectrum with the same mean frequency, and can lie far from the usual one, which rests on the sound waves.", "The dispersion's lines are in the reciprocal axes of the conventional cell, and run from Γ up to the wave that doubles the primitive cell. A point with * is interpolated, which is least sure for the lowest branches, and can make a real mode imaginary. At ζ = 0 the longitudinal modes have their shift for that direction.", "Wavevectors q are in the reciprocal axes of the conventional cell.", "The remaining notes are on the crystal's structure and ground state.", "In a wide-gap oxide of Ti, V, Nb, Ta, Mo or W, the gap in r²SCAN is typically 0 to 15% below the measured edge of absorption, by our tests."], "values": {"has_imaginary_modes": false, "highest_frequency_cm-1": 712, "optical_frequencies_at_gamma_cm-1": [86, 86, 98, 104, 106, 124, 136, 138, 139, 157, 159, 165, 170, 176, 182, 191, 196, 225, 254, 264, 264, 269, 294, 296, 302, 316, 321, 334, 337, 341, 346, 347, 350, 376, 386, 392, 394, 394, 427, 436, 443, 449, 456, 478, 481, 486, 490, 511, 518, 529, 538, 538, 558, 586, 620, 696, 711], "frequencies_at_zone_boundary_cm-1": {"q = (0, 0, 1/2)": [68, 68, 75, 75, 107, 107, 112, 112, 122, 122, 124, 124, 160, 160, 179, 179, 183, 183, 202, 202, 236, 236, 273, 273, 287, 287, 302, 302, 313, 313, 344, 344, 350, 350, 353, 353, 382, 382, 389, 389, 437, 437, 444, 444, 474, 474, 479, 479, 490, 490, 524, 524, 532, 532, 553, 553, 656, 656, 707, 707], "q = (1/2, 1/2, 1/2)": [70, 70, 82, 82, 96, 96, 101, 101, 101, 101, 139, 139, 187, 187, 193, 193, 207, 207, 236, 236, 262, 262, 267, 267, 277, 277, 303, 303, 307, 307, 326, 326, 347, 347, 355, 355, 359, 359, 382, 382, 439, 439, 443, 443, 480, 480, 489, 489, 511, 511, 532, 532, 534, 534, 590, 590, 623, 623, 694, 694], "q = (0, 1/2, 1/2)": [77, 77, 90, 90, 91, 91, 105, 105, 107, 107, 134, 134, 183, 183, 193, 193, 196, 196, 212, 212, 250, 250, 294, 294, 295, 295, 307, 307, 327, 327, 340, 340, 356, 356, 359, 359, 379, 379, 400, 400, 400, 400, 418, 418, 464, 464, 478, 478, 502, 502, 514, 514, 534, 534, 546, 546, 670, 670, 707, 707], "q = (1/2, 0, 0)": [78, 82, 85, 94, 94, 99, 103, 104, 107, 115, 116, 130, 161, 176, 181, 189, 197, 205, 205, 220, 228, 234, 266, 270, 276, 280, 299, 315, 328, 330, 333, 338, 342, 360, 368, 371, 371, 388, 391, 392, 397, 399, 409, 420, 459, 469, 475, 478, 520, 522, 523, 526, 529, 537, 546, 550, 666, 674, 710, 711], "q = (1/2, 0, 1/2)": [78, 78, 86, 86, 93, 93, 106, 106, 118, 118, 130, 130, 173, 173, 181, 181, 204, 204, 208, 208, 246, 246, 256, 256, 279, 279, 292, 292, 310, 310, 344, 344, 356, 356, 372, 372, 374, 374, 398, 398, 406, 406, 417, 417, 465, 465, 486, 486, 508, 508, 529, 529, 546, 546, 551, 551, 662, 662, 707, 707], "q = (1/2, 1/2, 0)": [80, 80, 86, 86, 95, 95, 96, 96, 110, 110, 132, 132, 201, 201, 205, 205, 217, 217, 225, 225, 239, 239, 257, 257, 289, 289, 297, 297, 315, 315, 328, 328, 343, 343, 365, 365, 392, 392, 400, 400, 407, 407, 416, 416, 477, 477, 487, 487, 512, 512, 525, 525, 555, 555, 567, 567, 637, 637, 697, 697], "q = (0, 1/2, 0)": [81, 81, 86, 86, 97, 97, 105, 105, 118, 118, 129, 129, 191, 191, 193, 193, 207, 207, 209, 209, 236, 236, 279, 279, 299, 299, 305, 305, 316, 316, 349, 349, 355, 355, 362, 362, 382, 382, 390, 390, 415, 415, 416, 416, 474, 474, 482, 482, 493, 493, 527, 527, 539, 539, 549, 549, 659, 659, 703, 703]}, "dispersion_cm-1": {"(ζ, 0, 0)": {"ζ = 0": [0, 0, 0, 86, 87, 99, 104, 106, 124, 136, 138, 139, 157, 162, 165, 176, 182, 191, 195, 222, 225, 254, 264, 264, 269, 294, 296, 302, 317, 327, 334, 341, 343, 347, 350, 376, 382, 392, 394, 394, 427, 436, 443, 449, 456, 478, 481, 486, 490, 508, 511, 518, 529, 538, 552, 586, 620, 678, 696, 711], "ζ = 1/4*": [48, 60, 89, 89, 94, 94, 100, 106, 117, 124, 129, 138, 162, 170, 172, 180, 187, 200, 214, 219, 225, 227, 256, 266, 274, 290, 296, 305, 312, 327, 344, 349, 354, 354, 363, 367, 376, 377, 380, 386, 419, 420, 427, 434, 466, 478, 481, 492, 493, 507, 517, 527, 535, 536, 550, 559, 651, 674, 704, 711], "ζ = 1/2": [78, 82, 85, 94, 94, 99, 103, 104, 107, 115, 116, 130, 161, 176, 181, 189, 197, 205, 205, 220, 228, 234, 266, 270, 276, 280, 299, 315, 328, 330, 333, 338, 342, 360, 368, 371, 371, 388, 391, 392, 397, 399, 409, 420, 459, 469, 475, 478, 520, 522, 523, 526, 529, 537, 546, 550, 666, 674, 710, 711]}, "(0, ζ, 0)": {"ζ = 0": [0, 0, 0, 86, 87, 98, 104, 106, 124, 136, 138, 139, 159, 165, 170, 176, 182, 191, 196, 213, 231, 254, 264, 269, 279, 294, 296, 312, 317, 321, 335, 337, 341, 346, 347, 376, 386, 392, 393, 394, 427, 436, 443, 444, 456, 478, 479, 481, 490, 495, 511, 518, 538, 538, 558, 585, 620, 669, 696, 711], "ζ = 1/4*": [52, 57, 66, 90, 94, 96, 109, 109, 123, 124, 128, 139, 170, 175, 181, 182, 187, 195, 216, 226, 228, 243, 264, 279, 287, 290, 298, 314, 314, 324, 332, 345, 352, 354, 356, 371, 380, 380, 389, 396, 426, 427, 434, 436, 457, 472, 480, 482, 492, 497, 508, 529, 537, 539, 553, 571, 636, 667, 697, 710], "ζ = 1/2": [81, 81, 86, 86, 97, 97, 105, 105, 118, 118, 129, 129, 191, 191, 193, 193, 207, 207, 209, 209, 236, 236, 279, 279, 299, 299, 305, 305, 316, 316, 349, 349, 355, 355, 362, 362, 382, 382, 390, 390, 415, 415, 416, 416, 474, 474, 482, 482, 493, 493, 527, 527, 539, 539, 549, 549, 659, 659, 703, 703]}, "(0, 0, ζ)": {"ζ = 0": [0, 0, 0, 86, 87, 99, 104, 106, 124, 136, 138, 139, 157, 165, 170, 176, 182, 191, 194, 215, 225, 260, 264, 264, 269, 296, 300, 302, 317, 327, 334, 341, 345, 347, 350, 376, 383, 390, 394, 394, 427, 436, 443, 449, 456, 478, 481, 486, 490, 493, 511, 518, 529, 538, 557, 586, 620, 673, 696, 711], "ζ = 1/4*": [41, 42, 68, 81, 91, 100, 105, 107, 120, 130, 133, 138, 159, 170, 171, 176, 177, 190, 191, 221, 232, 237, 271, 273, 278, 295, 296, 300, 312, 323, 336, 343, 346, 351, 352, 374, 379, 383, 391, 392, 430, 440, 444, 447, 461, 473, 481, 482, 487, 505, 510, 520, 528, 539, 555, 568, 636, 668, 700, 711], "ζ = 1/2": [68, 68, 75, 75, 107, 107, 112, 112, 122, 122, 124, 124, 160, 160, 179, 179, 183, 183, 202, 202, 236, 236, 273, 273, 287, 287, 302, 302, 313, 313, 344, 344, 350, 350, 353, 353, 382, 382, 389, 389, 437, 437, 444, 444, 474, 474, 479, 479, 490, 490, 524, 524, 532, 532, 553, 553, 656, 656, 707, 707]}}, "density_of_states": {"bin_width_cm-1": 40, "percent_of_modes": [0, 3, 13, 4, 8, 8, 5, 8, 8, 9, 7, 4, 7, 8, 1, 1, 3, 3]}, "mean_frequency_cm-1": 330, "mean_frequency_by_element_cm-1": {"La": 126, "Mg": 352, "Ti": 321, "O": 396}, "debye_temperature_of_the_mean_frequency_K": 633, "widest_gap_cm-1": 30, "branch_groups": [{"branches": 12, "range_cm-1": [0, 144], "kinetic_energy_percent": {"La": 85}}, {"branches": 44, "range_cm-1": [157, 590], "kinetic_energy_percent": {"O": 71, "Mg": 13, "Ti": 12}}, {"branches": 2, "range_cm-1": [620, 683], "kinetic_energy_percent": {"O": 84, "Ti": 12}}, {"branches": 2, "range_cm-1": [694, 712], "kinetic_energy_percent": {"O": 97}}], "zero_point_energy_meV_per_atom": 61.4, "vibrational_free_energy_meV_per_atom": {"50 K": 61, "100 K": 60, "200 K": 50, "298 K": 33, "600 K": -58, "1000 K": -234}, "vibrational_entropy_J_per_K_mol_atoms": {"50 K": 1.4, "100 K": 5.1, "200 K": 13.4, "298 K": 20.6, "600 K": 35.9, "1000 K": 48.1}, "isochoric_heat_capacity_J_per_K_mol_atoms": {"50 K": 3.1, "100 K": 8.2, "200 K": 15.9, "298 K": 19.8, "600 K": 23.4, "1000 K": 24.4}, "isochoric_specific_heat_at_298_K_J_per_g_K": 0.443, "mean_on_site_force_constant_N_per_m": {"La": 181, "Mg": 188, "Ti": 343, "O": 171}, "rms_displacement_along_one_axis_at_298_K_Å": {"La": 0.074, "Mg": 0.066, "Ti": 0.062, "O": 0.082}, "rms_displacement_along_one_axis_at_0_K_Å": {"La": 0.034, "Mg": 0.047, "Ti": 0.038, "O": 0.057}, "rms_displacement_by_axis_at_298_K_Å": {"La": {"a": 0.073, "b": 0.077, "c": 0.073}, "Mg": {"a": 0.066, "b": 0.066, "c": 0.067}, "Ti": {"a": 0.062, "b": 0.063, "c": 0.062}, "O": {"a": 0.08, "b": 0.085, "c": 0.082}}}, "measured": ["Measured: highest zone-centre phonon 722.2 cm⁻¹ (powder, Raman)."], "structure": {"cell": {"a": 5.559, "b": 5.587, "c": 9.624, "beta": 125.19}, "sites": [["La", "4e", 0.2562, 0.032, 0.7495], ["Mg", "2a", 0, 0, 0], ["Ti", "2d", 0.5, 0, 0.5], ["O", "4e", 0.1795, 0.0172, 0.257], ["O", "4e", 0.2635, 0.7087, 0.0404], ["O", "4e", 0.3341, 0.2212, 0.0421]], "relaxed_in": "r²SCAN", "starting_structure": "a measured one from the Crystallography Open Database"}, "ground_state": {"method": "r²SCAN", "program": "dft", "energy_above_hull_meV_per_atom": 0, "magnetic_order": "none"}, "notes_on_the_results": {"notes": ["The optical frequencies at Γ are without the shift of the longitudinal modes, which takes none above the highest.", "The zone's boundary is listed only where a wave doubles the cell. The softest mode there has 81% of its kinetic energy on La and 12% on O, and moves the atoms mostly along b. La moves furthest."]}, "run_times": {"this_property": ["r²SCAN single point, 37 runs (20 atoms, 32 k-points): 14 to 28 s each on 4 vCPUs (AMD EPYC), summing to 14 min.", "r²SCAN single point, 108 runs (40 atoms, 16 k-points): 13 to 31 s each on 16 vCPUs (AMD EPYC), summing to 34 min.", "r²SCAN DFPT permittivity and Born charges with their ground state (20 atoms, 36 k-points, further k-points of its own for the field's response): 30 s on 16 vCPUs (AMD EPYC).", "phonopy, phonon spectrum and thermal properties from given force constants (20 atoms): 16 s on 4 vCPUs (Intel Xeon).", "phonopy, phonon density of states from given force constants (20 atoms): 5 s on 4 vCPUs (Intel Xeon).", "phonopy, phonon dispersion from given force constants (20 atoms): 2 s on 4 vCPUs (Intel Xeon).", "Together these used 10 vCPU-hours."]}}